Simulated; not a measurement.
{"film": "Mo", "face": "Mo(111)", "precursor": "Mo((CH3)3CN)2(N(CH3)2)2", "co_reactants": ["HCOOH"], "about": "A calculated cycle of thermal atomic layer deposition (ALD), in growth on one face of the film itself, so it says nothing of nucleation on another material. Its values are calculated, and use a measurement only where they say so. The precursor and the process may never have been tried, and volatility wasn't calculated. * marks an adsorbed species, (g) a gas and (s) a solid. Formulas show which atoms are joined, and no multiple bonds.", "caveat": "In rev-vdW-DF2's tests of this slab with Cl, CO and an adatom, a finer k-mesh than the energies' moved an energy of adsorption by up to 0.03 eV (1.5%), a wider cell (where the site was the same) by 0.010 eV (0.6%), and more held layers by 0.06 eV (3.7%), where the percentages are of those energies' mean size.", "series": ["Thermal ALD on Mo(111) with HCOOH, in which the metal's precursor changes", "Thermal ALD on Mo(111) from Mo((CH3)3CN)2(N(CH3)2)2, in which the co-reactant changes", "Thermal ALD from Mo((CH3)3CN)2(N(CH3)2)2 and HCOOH, in which the film or its face changes"], "conditions": "Mo((CH3)3CN)2(N(CH3)2)2 at 10 Pa for 2 s, then HCOOH at 100 Pa for 10 s, each followed by 5 s in vacuum.", "method": {"slab": "The slab was cut from the crystal at rev-vdW-DF2's lattice (a = 3.149 Å), and is 9.7 Å thick, with its lowest 50% of atoms held. In rev-vdW-DF2 its surface energy is 8% above that of the lowest face that was tried, (110).", "dft": "Plane-wave PAW DFT in our DFT code. Each adsorbed fragment and each step was calculated alone on a slab about 11 to 14 Å wide. Learned potentials proposed poses and paths, and rev-vdW-DF2 gave the structures and the adsorbates' harmonic vibrations. r²SCAN+rVV10, optB88-vdW and RPBE are single points on those. optB88-vdW is close kin to rev-vdW-DF2, so their agreement shows little. RPBE has no dispersion, and can leave a molecule unbound on those structures, which acts as a false barrier to its landing, so its kinetics means little for bulky precursors.", "network": "The steps were listed by rule: the loss of each ligand, the scissions of small fragments, chosen transfers of H and of ligands, and the ways to volatile products. A step outside that list may be faster. A metal complex or silane that any of our cycles doses is taken only in the pose in which it lands, even where a step makes it on the face. Some have a form that is lower by 0.2 to about 2 eV, so such a step can be far too slow. A larger ligand breaks down only by the one or two routes that a rough search with the learned potential PET-MAD found easiest, and takes H in one order. That choice matters: for one Ru precursor, adding other cycles' carbon fragments cut the growth 7 to 600 times, and the precursor's own deposition thousands of times.", "rates": "Harmonic transition-state theory, on the adsorbates' own modes less a saddle's lowest, with those under 50 cm⁻¹ raised to that, and ideal gases with their full entropy. There's no tunnelling, and equivalent paths count once. Diffusion and a molecule's landing in its adsorbed state are assumed to have no barrier. An atom joins or leaves a solid, with no barrier, as a bare adatom. On a flat face a lone one usually lies well above the solid, so the last ligand may leave more easily at a real step or island. A metal atom can also do so with one of the face's O, as at a kink, and in a further run with one halogen. Either can give etching, which may or may not be real. Where DFT's layers of a compound film's own elements, or of Al or Zn, gather into islands, atoms also pass straight between those and the solids, which can speed etching as well as growth, though a step's values are a lone adatom's. Other atoms first have to leave theirs.", "simulation": "Our own mean-field rate equations, with 15 sites a nm² and nothing fitted to measurements, ran from the clean face for up to 100 cycles. Residues can go on building up for thousands, so even a growth that isn't marked as still changing may later fall, or stop. By-products never return, one with a metal, Si or B but no C or H leaves no faster than its vapour pressure in that functional allows (where it isn't also a reactant, and the calculated solids and 100 Pa of O2 can make it up; RPBE's is often many powers of ten above the others', and can give false etching), and the face keeps its structure. In a cycle, residues stay on top and block the face, and a solid that their chemical potentials favour is only noted. The precursor was also run by itself, on the steps that all its cycles on this face share, and once more with its metal's carbides, nitrides, oxides and phosphides free to grow and one atomic layer of the film within reach. Any carbon of its own can also become graphite, with no barrier, in a third such run, and in no other. In those three its own O, and its N except on a nitride, are crowded as its other fragments are. No other solid has a surface of its own, so the model can miss the growth of an oxide that ends a real window. The cycles ended sooner only where they repeated exactly, or were very slow to integrate. Any others are marked as still changing if their deposit varied by over 5% plus 0.005 atoms a nm² in the last 30, unless they swing. A swing's mean can depend on the time steps. Bare foreign adatoms that are under 1e-20 a site name no solid, unless the face also holds islands of them, or bare carbon chains.", "crowding": "A fragment's binding weakens as in DFT's layers of it, or of one with the same two or more atoms other than H, and steeply beyond the densest, which a small cell can make too sharp for a large ligand. Any other, and NH3, is raised by the layer's spreading pressure times its van der Waals footprint, and if it's volatile by at most its binding. Any attraction in DFT's layers is left out, unless single atoms gather into islands. A gas with a calculated vapour pressure counts as volatile above 1e-4 Pa, a sharp switch that can itself start or stop the growth. Only this cycle's own layers lend their curves, so another cycle on this face may crowd the same fragment differently. A molecule that may lie on top of the layer takes almost no room, so one that evaporates slowly can pile up past a layer. A metal complex's saddle is raised as its reactants are, and any other by the mean of its two sides. There are no hydrogen bonds between unlike species, so NH3 and H2O are hindered too much. In 5678 of our rev-vdW-DF2 calculations of a fragment or a saddle in a layer of another, made after this rule was chosen, the mean rise was 0.52 eV, and 0.80 eV by this rule, whose mean error was 0.50 eV (77% of the rises' mean size). 40% of those layers were of O, CO, Cl or F, and 75% on pure metals. A full layer can jam, since a step's products need their whole size in it, which can give a false lack of growth. Growth can be very sensitive to those sizes: making one residue 7% smaller cut one cycle's a hundredfold, and giving fragments that differ only in H their own sizes, in place of one, moved some onsets by over 200 K, in several functionals alike. The model also assumes that H crowds only H, that bare metal atoms crowd only each other, that a co-reactant's own O, N, halogen, Si, B, Al or Zn species crowd only each other (but for O beside a halide or oxide precursor), and that all the rest crowd each other. In DFT's layers those groups do crowd each other. The assumption stands in for a real layer's defects and for reactions on top of it, so the groups' amounts can add up to more than a real face holds. One further run has a single group. Where a layer was calculated in two cells, and its lone fragment binds more strongly in the wider one than in the narrower, that gain is left out, as is any smaller repulsion."}, "checks_against_measurements": ["This model missed our pass mark against published processes (70% of each outcome right, and temperatures within 50 K, better than guessing their median and 75% in order). So did an earlier version, whose cases guided its changes. It ran at its own doses, on flat faces, and is fitted to no case, but wasn't built blind to any. Growth counted, self-limited or not, at any temperature that the paper tried, unless one foreign solid stayed favoured. The figures are rev-vdW-DF2's. Its new cases are too few for a pass. Of 6 processes that grew the metal, it grew it in 3, but all of those are just old cases with one more dose. In 6 that grew an oxide or a nitride, it grew no metal, but nothing else either. For 7 precursors, its temperatures of decomposition were a mean 219 K from the published ones (42% of the absolute temperature; +162 K with its sign), or 120 K (23%; +40 K) if their carbon can become graphite, against 85 K for guessing their median. Many of the published ones are only upper bounds, and one is disputed. On the old cases, which are no test of the changes, it grew the metal in 19 of the 24 that did (RPBE in 4, and rev-vdW-DF2 in 2 if every adsorbate crowds every other), and wrongly in 3 of the 11 that didn't. It was off by 78 K (16%; +58 K) in 18 lowest reported temperatures of growth, against 47 K for guessing, and by 267 K (50%; +255 K) in 8 of decomposition, or 126 K (24%; +37 K) with graphite, against 86 K. Temperatures outside 50 to 650 °C count as those ends, and without graphite 9 of the 15 precursors didn't decompose below 650 °C. Most of the processes that grew the metal burn the ligands of Ru, Rh or Ir, and none confirms the model's growth from a chloride, or of a silicide or an aluminide.", "The model also missed our pass mark on published processes for Co, Cu, Ni, Pt, W and four nitrides, with no silicide or aluminide among them. They were listed beforehand, but the model was then changed after runs on closely related cycles, and a few weren't calculated. In rev-vdW-DF2 it grew the metal in 13 of 15 that did (7 if every adsorbate crowds every other, and 4 in RPBE), though two of those were only a Cu precursor's own decomposition. The count stayed at 13 until more of nitrogen's steps were added, which made it 14, but that came after these results had been seen, so the gain is no test. It grew the metal in just 2 of 12 more that had been set aside as poorer tests. It grew a conducting nitride in 2 of 10 that did, and only from 450 °C. Of 28 that gave an oxide, another nitride or nothing, it wrongly grew the conductor in 11 (4 with that crowding), and nothing in 14. With O₂ or O₃ as the only co-reactant, all 12 processes of Co, Cu, Ni and W really gave oxides, but it gave the metal in 7. It was off by a mean 122 K (23% of the absolute temperature; +89 K with its sign) in 11 lowest reported temperatures of growth, most of all on the nitrides, against 79 K for guessing their median. In 11 temperatures of decomposition, many only bounds and none on Cu or Ni, it was off by 264 K (51%; +264 K), or 135 K (26%; +84 K) with graphite, against 66 K. Those figures count as 650 °C the 2 that didn't grow below that, and the 7 that didn't decompose (1 with graphite).", "Against the tabulated enthalpies of 26 whole reactions of 12 precursors (halides, carbonyls and RuO₄), for each molecule of precursor, the mean absolute error was 1.57 eV (47% of the mean size) in rev-vdW-DF2, 1.59 (47%) in r²SCAN+rVV10, 1.94 (57%) in optB88-vdW and 1.76 (52%) in RPBE. Every one was too far uphill in every method, so the methods' spread doesn't show this error. VASP repeated three of them in all but RPBE, and was a further 0.05 to 0.36 eV uphill (2% to 13% of the error). In rev-vdW-DF2, 93 differences between them of over 0.3 eV (5.1 on average) were 15% off, and 95% had the right sign. So rev-vdW-DF2 missed our pass mark (0.5 eV and 15%). For 3 that burn two precursors' ligands, the mean absolute error was 5.53 eV (8.9% of the mean size) in rev-vdW-DF2, 4.46 (7.1%) in r²SCAN+rVV10, 5.67 (9.1%) in optB88-vdW and 4.88 (7.8%) in RPBE. So rev-vdW-DF2 missed our pass mark (the same).", "Against 15 barriers of small molecules on Ru, Rh, Ir and NiAl, derived from measurements (three are those of functionals that match molecular beams, one of them RPBE), the mean absolute error was 0.41 eV (46% of the mean size) in rev-vdW-DF2, 0.50 (55%) in r²SCAN+rVV10, 0.35 (39%) in optB88-vdW and 0.16 (18%) in RPBE. On average rev-vdW-DF2 put the 7 from the gas 0.56 eV (77%) too low, the 5 splittings on the surface 0.29 eV (31%) too low and the 3 recombinations 0.28 eV (22%) too high. In rev-vdW-DF2, 29 differences between them of over 0.2 eV (0.87 on average) were 58% off, and 86% had the right sign. So rev-vdW-DF2 missed our pass mark (0.2 eV and 25%, with differences under 50% off and 85% right in sign). RPBE met it. Trends between faces are barely tested. No measured case had a halogen, a precursor or a large ligand, or was on Mo or a silicide.", "Against 9 binding energies of H, O and small molecules on Ru, Rh and Ir, derived from measurements, the mean absolute error was 0.33 eV (29% of the mean size) in rev-vdW-DF2, 0.49 (43%) in r²SCAN+rVV10, 0.33 (29%) in optB88-vdW and 0.29 (25%) in RPBE. In rev-vdW-DF2, all of them were too strong. RPBE's error is mostly that of NH₃ and two alkanes, which it binds too weakly or not at all. In rev-vdW-DF2, 7 differences between them of over 0.2 eV (0.61 on average) were 25% off, and 100% had the right sign. So rev-vdW-DF2 missed our pass mark (0.2 eV and 25%, with differences under 50% off and 85% right in sign). Trends between faces are barely tested. No measured case had a halogen, a precursor or a large ligand, or was on Mo or a compound."], "this_network": {"fragments": 102, "steps": {"with a saddle": 161, "with an estimated top": 2, "dropped, since a fragment of theirs falls apart by itself": 1}, "layers": 19}, "how_steps_are_given": "Each functional's list is the reaction energy and the barrier (electronic, in eV), and log10 of the rate constant per second at 200, 300 and 400 °C. All are for the bare face, and count from reactants that lie apart, so crowding changes them. A rate is the constant times each reactant's coverage, and a landing's is for one site at its dose's pressure. The bonds and the prefactor are rev-vdW-DF2's, and the prefactor goes with the electronic barrier at 300 °C. The lists of fastest steps rank only scissions, chosen transfers and desorption, and not additions or most other reverse steps, which may be faster.", "cycle": {"simulation": "rev-vdW-DF2's at 325 °C", "outcome": "self-limited growth, with solid MoC favoured", "its last cycle's balance for each Mo atom, to two figures, without traces but with side reactions, which an endless supply of gas can make huge": "Mo((CH3)3CN)2(N(CH3)2)2(g) + 2.7e+07 HCOOH(g) → Mo(s) + 2 CH3C(CH2)CH3(g) + 0.37 CH3NCH2(g) + 2.7e+07 CO2(g) + 79000 CO(g) + 2.7e+07 H2(g) + 1.2 N2(g) + 1.3 NH3(g) + 79000 H2O(g)", "route": "One closed route along that cycle's net flows, for one unit of Mo. Others run beside it, so its net reaction needn't be the balance.", "net": {"reaction": "Mo((CH3)3CN)2(N(CH3)2)2(g) + 12 HCOOH(g) → Mo(s) + 2 CH3C(CH2)CH3(g) + 8 CO2(g) + 8 CO(g) + 13 H2(g) + 4 NH3(g)", "electronic energy, and free energy at 200, 300 and 400 °C with each gas at 1 bar, in eV": {"rev-vdW-DF2": [10.33, -6.67, -9.55, -12.45], "r²SCAN+rVV10": [11.52, -5.48, -8.36, -11.27], "optB88-vdW": [9.57, -7.43, -10.31, -13.22], "RPBE": [6.63, -10.37, -13.25, -16.16]}, "agreement": "The functionals agree on the sign at 300 °C, where they differ by up to 4.89 eV, or 47% of its mean size.", "by_other_methods": {"about": "Enthalpy at 298 K, partly from measurement. The gases and the solid's free atoms are in each method, in Gaussians, with rev-vdW-DF2's vibrations. The atoms condense by their elements' measured enthalpies of sublimation (CRC Handbook, 2000), and a compound forms from its elements in rev-vdW-DF2. It has no spin–orbit coupling, whose lowering of a heavy atom would put deposition further downhill. No rate or simulation uses it. Against the tabulated enthalpies of 12 reductions of gaseous halides and oxides by H₂, the mean absolute error was 0.46 eV (20% of the mean size) in ωB97M-V, 0.55 (23%) in ωB97M(2) and 0.35 (15%) in CCSD(T). So ωB97M-V missed our pass mark (0.5 eV and 15%). On the 26 reactions by which the slabs' methods were checked, the mean absolute error was 0.72 eV (21% of the mean size) in ωB97M-V, 0.85 (25%) in ωB97M(2) and 0.32 (9.4%) in CCSD(T). On the 3 that burn ligands, the mean absolute error was 1.68 eV (2.7% of the mean size) in ωB97M-V, 1.68 (2.7%) in ωB97M(2) and 0.32 (2.1%) in CCSD(T) (on the 1 that gave a value). No scored case had Rh or Ir.", "enthalpy_at_25_°C_eV": {"ωB97M-V": 4.2, "ωB97M(2)": 4.4}}}, "doses": [{"dose": "Mo((CH3)3CN)2(N(CH3)2)2", "sum": "Mo((CH3)3CN)2(N(CH3)2)2(g) + 4 O* → Mo(s) + 2 CH3C(CH2)CH3(g) + 4 CO(g) + 7 H2(g) + 4 N*", "steps": [{"step": "Mo((CH3)3CN)2(N(CH3)2)2(g) → Mo((CH3)3CN)2(N(CH3)2)2*", "rev-vdW-DF2": [-4.77, 0.0, 3.7, 3.6, 3.6], "r²SCAN+rVV10": [-5.59, 0.0, 3.7, 3.6, 3.6], "optB88-vdW": [-4.68, 0.0, 3.7, 3.6, 3.6], "RPBE": [-0.34, 0.0, -3.6, -4.3, -4.7]}, {"step": "Mo((CH3)3CN)2(N(CH3)2)2* → Mo((CH3)3CN)2(CH3NCH2)(N(CH3)2)* + H*", "rev-vdW-DF2": [-0.84, 0.12, 12.4, 12.5, 12.5], "r²SCAN+rVV10": [-0.9, 0.13, 12.3, 12.4, 12.5], "optB88-vdW": [-0.79, 0.18, 11.8, 12.0, 12.1], "RPBE": [-0.71, 0.14, 12.2, 12.3, 12.4], "bonds_at_the_saddle": "C–H 1.47 Å", "log10_prefactor": 13.5}, {"step": "Mo((CH3)3CN)2(CH3NCH2)(N(CH3)2)* → Mo((CH3)3CN)2(N(CH3)2)* + CH3NCH2*", "rev-vdW-DF2": [-1.24, 0.16, 10.7, 11.0, 11.2], "r²SCAN+rVV10": [-1.22, 0.13, 11.0, 11.2, 11.4], "optB88-vdW": [-1.33, 0.16, 10.7, 11.0, 11.2], "RPBE": [-2.09, 0.05, 11.9, 12.0, 12.1], "bonds_at_the_saddle": "Mo–N 2.81 Å", "log10_prefactor": 12.4}, {"step": "Mo((CH3)3CN)2(N(CH3)2)* → Mo((CH3)3CN)2* + N(CH3)2*", "rev-vdW-DF2": [-0.87, 0.11, 12.4, 12.6, 12.7], "r²SCAN+rVV10": [-1.09, 0.09, 12.6, 12.7, 12.8], "optB88-vdW": [-0.73, 0.13, 12.2, 12.4, 12.6], "RPBE": [-0.65, 0.05, 13.0, 13.1, 13.1], "bonds_at_the_saddle": "Mo–N 2.70 Å", "log10_prefactor": 13.5}, {"step": "Mo((CH3)3CN)2* → Mo(CH3C(CH2)(CH3)N)((CH3)3CN)* + H*", "rev-vdW-DF2": [-0.08, 0.75, 6.7, 7.8, 8.6], "r²SCAN+rVV10": [-0.1, 0.83, 5.9, 7.1, 8.0], "optB88-vdW": [-0.09, 0.82, 6.0, 7.2, 8.1], "RPBE": [-0.04, 0.85, 5.7, 7.0, 7.9], "bonds_at_the_saddle": "C–H 1.61 Å", "log10_prefactor": 14.4}, {"step": "Mo(CH3C(CH2)(CH3)N)((CH3)3CN)* → Mo((CH3)3CN)* + CH3C(CH2)(CH3)N*", "rev-vdW-DF2": [0.6, 1.22, 0.4, 2.6, 4.2], "r²SCAN+rVV10": [0.59, 1.28, -0.2, 2.1, 3.7], "optB88-vdW": [0.71, 1.26, 0.0, 2.3, 3.9], "RPBE": [0.78, 1.29, -0.3, 2.0, 3.6], "bonds_at_the_saddle": "Mo–N 3.15 Å", "log10_prefactor": 13.4}, {"step": "Mo((CH3)3CN)* → Mo(CH3C(CH2)(CH3)N)* + H*", "rev-vdW-DF2": [-0.09, 0.8, 5.7, 6.9, 7.8], "r²SCAN+rVV10": [-0.18, 0.87, 5.0, 6.3, 7.3], "optB88-vdW": [-0.02, 0.88, 4.9, 6.2, 7.2], "RPBE": [0.05, 0.91, 4.5, 6.0, 7.0], "bonds_at_the_saddle": "C–H 1.63 Å", "log10_prefactor": 14.0}, {"step": "Mo(CH3C(CH2)(CH3)N)* → Mo* + CH3C(CH2)(CH3)N*", "rev-vdW-DF2": [0.17, 0.8, 4.7, 6.2, 7.2], "r²SCAN+rVV10": [0.24, 0.92, 3.5, 5.2, 6.4], "optB88-vdW": [0.18, 0.75, 5.3, 6.7, 7.6], "RPBE": [0.41, 0.86, 4.2, 5.7, 6.8], "bonds_at_the_saddle": "Mo–N 2.99 Å", "log10_prefactor": 13.3}, {"step": "CH3C(CH2)(CH3)N* → CH3C(CH2)CH3* + N*", "times": "2", "rev-vdW-DF2": [-0.6, 0.42, 9.0, 9.8, 10.3], "r²SCAN+rVV10": [-0.61, 0.48, 8.4, 9.3, 9.9], "optB88-vdW": [-0.6, 0.4, 9.2, 10.0, 10.5], "RPBE": [-0.64, 0.36, 9.7, 10.4, 10.8], "bonds_at_the_saddle": "C–N 2.02 Å", "log10_prefactor": 13.5}, {"step": "CH3C(CH2)CH3* → CH3C(CH2)CH3(g)", "times": "2", "rev-vdW-DF2": [1.38, 1.38, 2.6, 5.2, 7.0], "r²SCAN+rVV10": [1.63, 1.63, -0.1, 3.0, 5.1], "optB88-vdW": [1.32, 1.32, 3.3, 5.7, 7.4], "RPBE": [0.14, 0.14, 13.0, 13.1, 13.1], "log10_prefactor": 17.3}, {"step": "N(CH3)2* → CH3NCH2* + H*", "rev-vdW-DF2": [-0.3, 0.61, 7.2, 8.2, 8.8], "r²SCAN+rVV10": [-0.33, 0.66, 6.7, 7.7, 8.5], "optB88-vdW": [-0.26, 0.68, 6.5, 7.6, 8.4], "RPBE": [-0.24, 0.64, 6.9, 7.9, 8.6], "bonds_at_the_saddle": "C–H 1.55 Å", "log10_prefactor": 13.6}, {"step": "CH3NCH2* → CH3NCH* + H*", "times": "2", "rev-vdW-DF2": [-0.12, 0.51, 9.1, 9.9, 10.4], "r²SCAN+rVV10": [-0.21, 0.52, 9.0, 9.8, 10.3], "optB88-vdW": [-0.04, 0.55, 8.7, 9.5, 10.1], "RPBE": [0.03, 0.49, 9.3, 10.1, 10.5], "bonds_at_the_saddle": "C–H 1.62 Å", "log10_prefactor": 14.3}, {"step": "CH3NCH* → CH3NC* + H*", "times": "2", "rev-vdW-DF2": [-0.39, 0.32, 10.4, 10.8, 11.1], "r²SCAN+rVV10": [-0.42, 0.34, 10.2, 10.7, 11.0], "optB88-vdW": [-0.38, 0.37, 9.9, 10.4, 10.8], "RPBE": [-0.42, 0.34, 10.2, 10.7, 11.0], "bonds_at_the_saddle": "C–H 1.44 Å", "log10_prefactor": 13.7}, {"step": "CH3NC* → CH2NC* + H*", "times": "2", "rev-vdW-DF2": [-0.07, 0.69, 6.4, 7.5, 8.2], "r²SCAN+rVV10": [-0.15, 0.68, 6.6, 7.6, 8.3], "optB88-vdW": [-0.03, 0.78, 5.5, 6.7, 7.6], "RPBE": [0.06, 0.85, 4.8, 6.1, 7.1], "bonds_at_the_saddle": "C–H 1.49 Å", "log10_prefactor": 13.6}, {"step": "CH2NC* → CHNC* + H*", "times": "2", "rev-vdW-DF2": [-0.32, 0.39, 10.1, 10.6, 10.9], "r²SCAN+rVV10": [-0.38, 0.38, 10.1, 10.6, 11.0], "optB88-vdW": [-0.3, 0.44, 9.6, 10.1, 10.6], "RPBE": [-0.4, 0.35, 10.5, 10.9, 11.2], "bonds_at_the_saddle": "C–H 1.51 Å", "log10_prefactor": 14.0}, {"step": "CHNC* → CN* + CH*", "times": "2", "rev-vdW-DF2": [-0.98, 0.66, 6.6, 7.7, 8.6], "r²SCAN+rVV10": [-1.08, 0.63, 6.9, 8.0, 8.8], "optB88-vdW": [-0.92, 0.7, 6.1, 7.3, 8.2], "RPBE": [-0.73, 0.83, 4.8, 6.2, 7.3], "bonds_at_the_saddle": "N–C 1.79 Å", "log10_prefactor": 13.5}, {"step": "CN* → C* + N*", "times": "2", "rev-vdW-DF2": [-0.18, 0.78, 5.0, 6.4, 7.4], "r²SCAN+rVV10": [-0.16, 0.86, 4.1, 5.7, 6.8], "optB88-vdW": [-0.2, 0.79, 5.0, 6.4, 7.4], "RPBE": [-0.17, 0.79, 4.9, 6.3, 7.3], "bonds_at_the_saddle": "C–N 1.98 Å", "log10_prefactor": 13.3}, {"step": "CH* → C* + H*", "times": "2", "rev-vdW-DF2": [0.03, 0.78, 6.3, 7.5, 8.4], "r²SCAN+rVV10": [-0.04, 0.78, 6.2, 7.5, 8.4], "optB88-vdW": [0.02, 0.84, 5.6, 7.0, 7.9], "RPBE": [0.0, 0.78, 6.3, 7.5, 8.4], "bonds_at_the_saddle": "C–H 1.49 Å", "log10_prefactor": 14.4}, {"step": "C* + O* → CO*", "times": "4", "rev-vdW-DF2": [0.9, 1.55, -2.9, -0.1, 1.9], "r²SCAN+rVV10": [0.99, 1.65, -4.0, -1.0, 1.2], "optB88-vdW": [0.9, 1.55, -3.0, -0.1, 1.9], "RPBE": [0.62, 1.44, -1.8, 0.8, 2.7], "bonds_at_the_saddle": "C–O 1.76 Å", "log10_prefactor": 13.5}, {"step": "CO* → CO(g)", "times": "4", "rev-vdW-DF2": [2.03, 2.03, -5.0, -1.3, 1.3], "r²SCAN+rVV10": [2.18, 2.18, -6.6, -2.6, 0.1], "optB88-vdW": [1.92, 1.92, -3.8, -0.3, 2.1], "RPBE": [1.42, 1.42, 1.5, 4.0, 5.8], "log10_prefactor": 16.6}, {"step": "2 H* → H2*", "times": "7", "rev-vdW-DF2": [0.9, 1.0, 2.9, 4.7, 6.0], "r²SCAN+rVV10": [1.05, 1.12, 1.6, 3.7, 5.1], "optB88-vdW": [0.91, 1.03, 2.6, 4.5, 5.8], "RPBE": [0.9, 1.0, 2.9, 4.7, 6.0], "bonds_at_the_saddle": "H–H 1.21 Å", "log10_prefactor": 13.5}, {"step": "H2* → H2(g)", "times": "7", "rev-vdW-DF2": [0.22, 0.22, 12.4, 12.7, 12.9], "r²SCAN+rVV10": [0.3, 0.3, 11.6, 12.0, 12.3], "optB88-vdW": [0.19, 0.19, 12.8, 13.0, 13.1], "RPBE": [0.03, 0.03, 13.0, 13.1, 13.1], "log10_prefactor": 14.7}, {"step": "Mo* → Mo(s)", "reaction_energy_eV": {"rev-vdW-DF2": -0.21, "r²SCAN+rVV10": -0.24, "optB88-vdW": -0.19, "RPBE": -0.17}}]}, {"dose": "HCOOH", "sum": "12 HCOOH(g) + 4 N* → 8 CO2(g) + 4 CO(g) + 6 H2(g) + 4 NH3(g) + 4 O*", "steps": [{"step": "HCOOH(g) → HCOOH*", "times": "12", "rev-vdW-DF2": [-1.72, 0.0, 5.1, 5.0, 5.0], "r²SCAN+rVV10": [-1.97, 0.0, 5.1, 5.0, 5.0], "optB88-vdW": [-1.77, 0.0, 5.1, 5.0, 5.0], "RPBE": [-0.9, 0.0, 5.1, 5.0, 5.0]}, {"step": "HCOOH* → HCO* + OH*", "times": "12", "rev-vdW-DF2": [-0.77, 0.11, 12.4, 12.5, 12.6], "r²SCAN+rVV10": [-0.86, 0.14, 12.1, 12.3, 12.4], "optB88-vdW": [-0.74, 0.08, 12.7, 12.8, 12.9], "RPBE": [-0.73, 0.08, 12.7, 12.8, 12.9], "bonds_at_the_saddle": "C–O 1.86 Å", "log10_prefactor": 13.5}, {"step": "HCO* → CO* + H*", "times": "12", "rev-vdW-DF2": [-0.59, 0.1, 12.9, 12.9, 13.0], "r²SCAN+rVV10": [-0.62, 0.1, 12.9, 12.9, 13.0], "optB88-vdW": [-0.56, 0.15, 12.4, 12.5, 12.6], "RPBE": [-0.56, 0.12, 12.7, 12.8, 12.8], "bonds_at_the_saddle": "C–H 1.41 Å", "log10_prefactor": 13.8}, {"step": "CO* → CO(g)", "times": "4", "values": "as above"}, {"step": "OH* + N* → NH* + O*", "times": "4", "rev-vdW-DF2": [-0.25, 0.33, 10.2, 10.6, 10.9], "r²SCAN+rVV10": [-0.23, 0.39, 9.6, 10.1, 10.5], "optB88-vdW": [-0.23, 0.37, 9.8, 10.2, 10.6], "RPBE": [0.0, 0.45, 8.9, 9.6, 10.0], "bonds_at_the_saddle": "N–H 1.28 Å, H–O 1.29 Å", "log10_prefactor": 13.5}, {"step": "NH* + OH* → NH2* + O*", "times": "4", "rev-vdW-DF2": [-0.34, 0.44, 9.0, 9.6, 10.1], "r²SCAN+rVV10": [-0.36, 0.46, 8.7, 9.4, 9.9], "optB88-vdW": [-0.38, 0.42, 9.2, 9.8, 10.2], "RPBE": [-0.37, 0.38, 9.6, 10.1, 10.5], "bonds_at_the_saddle": "N–H 1.37 Å, H–O 1.22 Å", "log10_prefactor": 13.5}, {"step": "NH2* + OH* → NH3* + O*", "times": "4", "rev-vdW-DF2": [0.07, 0.36, 9.7, 10.2, 10.6], "r²SCAN+rVV10": [0.16, 0.47, 8.6, 9.3, 9.8], "optB88-vdW": [0.1, 0.37, 9.7, 10.2, 10.5], "RPBE": [0.15, 0.32, 10.2, 10.6, 10.9], "bonds_at_the_saddle": "N–H 1.42 Å, H–O 1.13 Å", "log10_prefactor": 13.4}, {"step": "CO* + O* → CO2*", "times": "8", "rev-vdW-DF2": [0.59, 1.16, 0.4, 2.6, 4.1], "r²SCAN+rVV10": [0.58, 1.12, 0.9, 2.9, 4.4], "optB88-vdW": [0.52, 1.18, 0.2, 2.4, 4.0], "RPBE": [0.25, 1.17, 0.3, 2.5, 4.0], "bonds_at_the_saddle": "O–C 1.57 Å", "log10_prefactor": 12.8}, {"step": "CO2* → CO2(g)", "times": "8", "rev-vdW-DF2": [2.0, 2.0, -4.9, -1.3, 1.3], "r²SCAN+rVV10": [2.23, 2.23, -7.4, -3.3, -0.4], "optB88-vdW": [2.03, 2.03, -5.2, -1.5, 1.1], "RPBE": [1.29, 1.29, 2.6, 5.0, 6.6], "log10_prefactor": 16.4}, {"step": "NH3* → NH3(g)", "times": "4", "rev-vdW-DF2": [1.09, 1.09, 4.3, 6.1, 7.3], "r²SCAN+rVV10": [1.2, 1.2, 3.1, 5.1, 6.5], "optB88-vdW": [1.09, 1.09, 4.3, 6.1, 7.3], "RPBE": [0.68, 0.68, 8.6, 9.7, 10.4], "log10_prefactor": 15.7}, {"step": "2 H* → H2*", "times": "6", "values": "as above"}, {"step": "H2* → H2(g)", "times": "6", "values": "as above"}]}]}, "competing_reactions": {"fastest_steps_of_each_reactant_and_ligand": {"Mo((CH3)3CN)2(N(CH3)2)2*": [{"step": "Mo((CH3)3CN)2(N(CH3)2)2* + H* → Mo((CH3)3CN)2(N(CH3)2)* + HN(CH3)2*", "note": "Its top isn't a converged saddle, but is held where a learned potential's was.", "rev-vdW-DF2": [-1.17, 0.0, 13.0, 13.1, 13.1], "r²SCAN+rVV10": [-1.02, 0.0, 13.0, 13.1, 13.1], "optB88-vdW": [-1.26, 0.08, 12.5, 12.6, 12.6], "RPBE": [-2.31, 0.0, 13.0, 13.1, 13.1], "log10_prefactor": 13.1}, {"step": "Mo((CH3)3CN)2(N(CH3)2)2* → Mo((CH3)3CN)2(CH3NCH2)(N(CH3)2)* + H*", "values": "as above"}, {"step": "Mo((CH3)3CN)2(N(CH3)2)2* → Mo((CH3)3CN)(N(CH3)2)2* + (CH3)3CN*", "rev-vdW-DF2": [-1.7, 0.15, 10.8, 11.2, 11.5], "r²SCAN+rVV10": [-1.6, 0.2, 10.3, 10.8, 11.1], "optB88-vdW": [-1.74, 0.09, 11.5, 11.8, 11.9], "RPBE": [-2.6, 0.02, 12.3, 12.4, 12.5], "bonds_at_the_saddle": "Mo–N 2.60 Å", "log10_prefactor": 12.5}, {"step": "Mo((CH3)3CN)2(N(CH3)2)2* → Mo((CH3)3CN)2(N(CH3)2)2(g)", "rev-vdW-DF2": [4.77, 4.77, -26.9, -17.9, -11.7], "r²SCAN+rVV10": [5.59, 5.59, -35.5, -25.1, -17.8], "optB88-vdW": [4.68, 4.68, -25.9, -17.2, -11.1], "RPBE": [0.34, 0.34, 13.0, 13.1, 13.1], "log10_prefactor": 24.0}], "HCOOH*": [{"step": "HCOOH* → HCO* + OH*", "values": "as above"}, {"step": "HCOOH* → COOH* + H*", "rev-vdW-DF2": [-0.33, 0.38, 9.8, 10.3, 10.7], "r²SCAN+rVV10": [-0.42, 0.37, 9.9, 10.4, 10.7], "optB88-vdW": [-0.3, 0.45, 9.0, 9.7, 10.2], "RPBE": [-0.36, 0.4, 9.5, 10.1, 10.5], "bonds_at_the_saddle": "C–H 1.31 Å", "log10_prefactor": 13.6}, {"step": "HCOOH* → HCOO* + H*", "rev-vdW-DF2": [-1.06, 0.5, 9.0, 9.6, 10.1], "r²SCAN+rVV10": [-1.19, 0.52, 8.8, 9.5, 9.9], "optB88-vdW": [-1.1, 0.6, 7.9, 8.8, 9.4], "RPBE": [-1.08, 0.61, 7.8, 8.7, 9.3], "bonds_at_the_saddle": "O–H 1.30 Å", "log10_prefactor": 14.0}, {"step": "HCOOH* → HCOOH(g)", "rev-vdW-DF2": [1.72, 1.72, -1.0, 2.1, 4.3], "r²SCAN+rVV10": [1.97, 1.97, -3.7, -0.1, 2.4], "optB88-vdW": [1.77, 1.77, -1.5, 1.7, 3.9], "RPBE": [0.9, 0.9, 7.7, 9.3, 10.4], "log10_prefactor": 17.3}], "(CH3)3CN*": [{"step": "(CH3)3CN* → CH3C(CH2)(CH3)N* + H*", "rev-vdW-DF2": [-0.18, 0.64, 7.3, 8.2, 8.8], "r²SCAN+rVV10": [-0.28, 0.65, 7.2, 8.1, 8.7], "optB88-vdW": [-0.11, 0.73, 6.3, 7.4, 8.1], "RPBE": [-0.01, 0.81, 5.5, 6.7, 7.6], "bonds_at_the_saddle": "C–H 1.54 Å", "log10_prefactor": 13.8}], "N(CH3)2*": [{"step": "N(CH3)2* + HCOOH* → HN(CH3)2* + HCOO*", "rev-vdW-DF2": [-0.45, 0.35, 9.0, 9.6, 10.0], "r²SCAN+rVV10": [-0.42, 0.48, 7.6, 8.4, 9.0], "optB88-vdW": [-0.5, 0.32, 9.3, 9.9, 10.2], "RPBE": [-0.82, 0.19, 10.8, 11.1, 11.2], "bonds_at_the_saddle": "O–H 1.08 Å, N–H 1.60 Å", "log10_prefactor": 12.7}, {"step": "N(CH3)2* → CH3NCH2* + H*", "values": "as above"}]}, "the_precursor_alone": {"about": "One dose and purge of the precursor on the clean face at 400 °C, in rev-vdW-DF2's simulation.", "gases_given_off_less_taken_up_per_nm2": {"H2(g)": 19, "N2(g)": 5.0, "CH3C(CH2)CH3(g)": 4.9, "Mo((CH3)3CN)2(N(CH3)2)2(g)": -2.6, "CH3NCH2(g)": 0.34, "HN(CH3)2(g)": 0.081}, "left_on_each_nm2": {"C2*": 5.6, "Mo*": 0.97, "N*": 0.21, "C*": 0.059}, "one_of_its_routes": "Mo((CH3)3CN)2(N(CH3)2)2(g) → Mo(s) + 2 CH3C(CH2)CH3(g) + 7 H2(g) + 2 N2(g) + 2 C2*", "steps": [{"step": "Mo((CH3)3CN)2(N(CH3)2)2(g) → Mo((CH3)3CN)2(N(CH3)2)2*", "values": "as above"}, {"step": "Mo((CH3)3CN)2(N(CH3)2)2* → Mo((CH3)3CN)2(CH3NCH2)(N(CH3)2)* + H*", "values": "as above"}, {"step": "Mo((CH3)3CN)2(CH3NCH2)(N(CH3)2)* → Mo((CH3)3CN)2(N(CH3)2)* + CH3NCH2*", "values": "as above"}, {"step": "Mo((CH3)3CN)2(N(CH3)2)* → Mo((CH3)3CN)2* + N(CH3)2*", "values": "as above"}, {"step": "Mo((CH3)3CN)2* → Mo(CH3C(CH2)(CH3)N)((CH3)3CN)* + H*", "values": "as above"}, {"step": "Mo(CH3C(CH2)(CH3)N)((CH3)3CN)* → Mo((CH3)3CN)* + CH3C(CH2)(CH3)N*", "values": "as above"}, {"step": "Mo((CH3)3CN)* → Mo(CH3C(CH2)(CH3)N)* + H*", "values": "as above"}, {"step": "Mo(CH3C(CH2)(CH3)N)* → Mo* + CH3C(CH2)(CH3)N*", "values": "as above"}, {"step": "CH3C(CH2)(CH3)N* → CH3C(CH2)CH3* + N*", "times": "2", "values": "as above"}, {"step": "CH3C(CH2)CH3* → CH3C(CH2)CH3(g)", "times": "2", "values": "as above"}, {"step": "N(CH3)2* → CH3NCH2* + H*", "values": "as above"}, {"step": "CH3NCH2* → CH3NCH* + H*", "times": "2", "values": "as above"}, {"step": "CH3NCH* → CH3NC* + H*", "times": "2", "values": "as above"}, {"step": "CH3NC* → CH2NC* + H*", "times": "2", "values": "as above"}, {"step": "CH2NC* → CHNC* + H*", "times": "2", "values": "as above"}, {"step": "CHNC* → CN* + CH*", "times": "2", "values": "as above"}, {"step": "CN* → C* + N*", "times": "2", "values": "as above"}, {"step": "CH* → C* + H*", "times": "2", "values": "as above"}, {"step": "2 C* → C2*", "times": "2", "rev-vdW-DF2": [-0.78, 1.27, -0.8, 1.6, 3.3], "r²SCAN+rVV10": [-0.82, 1.28, -0.8, 1.6, 3.2], "optB88-vdW": [-0.76, 1.18, 0.2, 2.4, 4.0], "RPBE": [-0.76, 1.16, 0.5, 2.6, 4.2], "bonds_at_the_saddle": "C–C 3.21 Å", "log10_prefactor": 12.8}, {"step": "2 H* → H2*", "times": "7", "values": "as above"}, {"step": "H2* → H2(g)", "times": "7", "values": "as above"}, {"step": "2 N* → N2*", "times": "2", "rev-vdW-DF2": [1.75, 1.91, -6.9, -3.4, -0.9], "r²SCAN+rVV10": [1.78, 1.98, -7.8, -4.1, -1.5], "optB88-vdW": [1.78, 1.94, -7.2, -3.7, -1.1], "RPBE": [1.71, 1.89, -6.8, -3.3, -0.8], "bonds_at_the_saddle": "N–N 1.68 Å", "log10_prefactor": 13.3}, {"step": "N2* → N2(g)", "times": "2", "rev-vdW-DF2": [1.41, 1.41, 1.6, 4.1, 5.9], "r²SCAN+rVV10": [1.54, 1.54, 0.1, 2.9, 4.9], "optB88-vdW": [1.26, 1.26, 3.2, 5.4, 7.0], "RPBE": [0.43, 0.43, 12.0, 12.7, 13.1], "log10_prefactor": 16.5}, {"step": "Mo* → Mo(s)", "values": "as above"}]}, "by_thermodynamics": {"about": "Each reactant's most favourable overall reaction by itself or with the film, whatever its rate, among the calculated solids and this network's gases, by rev-vdW-DF2's free energy at 300 °C.", "Mo((CH3)3CN)2(N(CH3)2)2": {"reaction": "31 Mo(s) + Mo((CH3)3CN)2(N(CH3)2)2(g) → 12 Mo2C(s) + 4 Mo2N(s) + 15 H2(g)", "electronic energy, and free energy at 200, 300 and 400 °C with each gas at 1 bar, in eV": {"rev-vdW-DF2": [-6.05, -17.39, -19.0, -20.66], "r²SCAN+rVV10": [-3.87, -15.22, -16.82, -18.49], "optB88-vdW": [-5.37, -16.71, -18.32, -19.98], "RPBE": [-0.88, -12.23, -13.83, -15.5]}, "agreement": "The functionals agree on the sign at 300 °C, where they differ by up to 5.17 eV, or 30% of its mean size."}, "HCOOH": {"reaction": "3 Mo(s) + HCOOH(g) → Mo2C(s) + MoO2(s) + H2(g)", "electronic energy, and free energy at 200, 300 and 400 °C with each gas at 1 bar, in eV": {"rev-vdW-DF2": [-2.92, -2.76, -2.68, -2.61], "r²SCAN+rVV10": [-3.05, -2.89, -2.81, -2.74], "optB88-vdW": [-3.18, -3.03, -2.95, -2.87], "RPBE": [-1.71, -1.56, -1.48, -1.4]}, "agreement": "The functionals agree on the sign at 300 °C, where they differ by up to 1.47 eV, or 59% of its mean size."}}, "decomposition_in_the_gas": {"method": "Single points in Gaussian bases in our DFT code, on PBE0-D3(BJ) structures, for the single steps that a search with the learned potential OrbMol-v2 found likeliest. Saddles have transition-state theory's rates, and bonds that break without one a ceiling, from rejoining at every collision. The rates are for 10 Pa of the vapour in 100 Pa of N2, and are forward ones alone, so less is lost where the products rejoin. Surfaces, chains and routes of several steps aren't counted, and can be far faster. Against 5 measured rates of silanes' and aluminium alkyls' eliminations at high pressure, the rates were off by a mean factor of 18.1 in ωB97M-V, 19.8 in PBE0-D3(BJ) and 86.0 in r²SCAN-D4. As free-energy barriers, in ωB97M-V, 8 differences between them of over 0.2 eV (0.68 on average) were 29% off, and 100% had the right sign. So ωB97M-V missed our pass mark (tenfold, with differences under 50% off and 85% right in sign). No transition metal's rate was checked, nor the slowing at low pressure. These rates aren't in the simulation.", "Mo((CH3)3CN)2(N(CH3)2)2": {"fastest_at_400_°C": "Mo((CH3)3CN)2(N(CH3)2)2 → Mo(CH3C(CH3)N)((CH3)3CN)(N(CH3)2)2 + CH3", "log10 of a ceiling on the calculated channels' forward rate per second at 200, 300 and 400 °C": {"ωB97M-V": [-6.4, -2.9, 0.1], "PBE0-D3(BJ)": [-5.2, -2.0, 0.5], "r²SCAN-D4": [-5.2, -1.6, 1.5], "ωB97M(2)": [-6.3, -3.0, -0.6]}}, "HCOOH": {"fastest_at_400_°C": "HCOOH → H2O + CO", "log10 of the calculated channels' forward rate per second at 200, 300 and 400 °C": {"ωB97M-V": [-18.4, -13.1, -9.4], "PBE0-D3(BJ)": [-18.0, -12.8, -9.1], "r²SCAN-D4": [-16.7, -11.7, -8.2], "ωB97M(2)": [-18.3, -13.0, -9.3], "CCSD(T)": [-18.4, -13.1, -9.3]}}}}, "simulated_growth": {"about": "Simulated every 25 °C. Growth is the metal's atoms a nm² in the last cycle, and counts from 0.15. It's unlimited, as in chemical vapour deposition, if it's over 30 or if a dose of the precursor by itself still deposits over a quarter as much after 200 to 1,900 s of it, on the shared steps, which lack any traps or routes that this cycle's add. That deposit may then still be changing, by tenfold or more. What one reactant deposits otherwise is named at about that share, and etching is a net loss of the metal. Such rates assume an endless supply of gas. Self-limited growth needn't be saturated, since the cycle may clear the residues that stop a reactant by itself. A window is where growth is self-limited, the metal's share of the deposit is within 9 at.% of the film's, the precursor doesn't go on depositing with its residues, and no foreign solid is named. One is named only if it's favoured at the end of every dose (in unlimited growth, of the precursor's), among the elements and the incomplete set of compounds, nearly all binary, that were calculated. The face also has to hold over one atom a nm² of each of its foreign elements, even if only in whole ligands, so a solid may be favoured within a window too. Of several, the one that gains most for each of its atoms is named, though another may be more stable. Where the cycles swing, and no solid passes that test in all of them, one that passes it in over half of them is named. All four functionals put every checked deposition from a halide, a carbonyl or RuO4 too far uphill, by about half of its enthalpy's mean size, so a lack of growth, or etching, may be false even where they agree.", "doubt": "The precursor's carbon has no sink in the model's main runs, so any that stays shuts the face, and limits the growth by assumption. A lack of deposition by the precursor alone, or a window's upper end, is therefore no sign that it's stable. In the other limit, if its carbon can also become graphite with no barrier, which may be too easy, the precursor alone first goes on depositing at 225 °C in rev-vdW-DF2. Only bare C atoms and chains become graphite, so any other fragments can jam the face, and delay that by over 100 K. At 225 to 250 °C in optB88-vdW the cycles don't settle, but swing, and their mean is given. Such swings need the model's uniform layer, and may not be real. Near or below the simulated amounts of N* and O*, DFT's layers rebuild the face or react, so their saturation is unsure, and a real face may go on reacting.", "rev-vdW-DF2": {"outcomes": {"50 to 125 °C": "no growth of Mo, with solid C favoured", "150 to 175 °C": "no growth of Mo, with solid MoO2 favoured", "200 °C": "no growth of Mo, with solid MoC favoured", "225 °C": "self-limited growth, with solid Mo2C favoured", "250 to 450 °C": "self-limited growth, with solid MoC favoured", "475 to 525 °C": "self-limited growth, with solid Mo2C favoured", "550 to 650 °C": "self-limited growth"}, "°C": [100, 150, 200, 250, 300, 350, 400], "Mo in a cycle": [0, 0, 0.13, 0.55, 0.39, 0.24, 0.46], "Mo from the precursor alone, with no sink for its carbon": [0, 0.0072, 0, 0.026, 0, 0, 0], "Mo from the precursor alone, if its residues can form solids, and its carbon graphite, with no barrier": [0.0074, 0.011, 0.027, 0.59, 4.0, 18, 35], "where_the_layer_swings_from_cycle_to_cycle_so_that_the_last_ones'_mean_is_given": "150 and 225 °C", "C left in broken ligands by its first dose": [7.8, 7.4, 5.5, 5.7, 6.4, 9.6, 11], "at_200_°C_where_the_cycles_give_no_growth": {"left_on_each_nm2": {"O*": 12, "C2*": 5.0, "CO2*": 0.5, "Mo*": 0.22}, "most_limiting_step": "HCOOH* → HCO* + OH*, in the dose and purge of HCOOH. Its barrier on the bare face is 0.11 eV. Made ten times faster both ways, it raises the growth a few cycles later from 0.13 to 0.45, the most of 40 tried that pile up no residue. Over the last 20 of 200 more cycles the mean growth is 0.45 with that haste, and 0.13 without."}}, "r²SCAN+rVV10": {"outcomes": {"50 °C": "no growth of Mo, with solid MoO2 favoured", "75 to 125 °C": "no growth of Mo, with solid C favoured", "150 to 225 °C": "no growth of Mo, with solid MoO2 favoured", "250 to 325 °C": "self-limited growth, with solid MoC favoured", "350 °C": "no growth of Mo, with solid MoC favoured", "375 to 475 °C": "self-limited growth, with solid MoC favoured", "500 to 525 °C": "self-limited growth, with solid Mo2C favoured", "550 to 650 °C": "self-limited growth"}, "°C": [100, 150, 200, 250, 300, 350, 400], "Mo in a cycle": [0, 0, 0.014, 0.3, 0.39, 0.13, 0.25], "Mo from the precursor alone, with no sink for its carbon": [0, 0.024, 0, 0.0097, 0.0096, 0, 0], "Mo from the precursor alone, if its residues can form solids, and its carbon graphite, with no barrier": [0, 0.021, 0.0061, 0.26, 2.3, 14, 58], "where_the_layer_swings_from_cycle_to_cycle_so_that_the_last_ones'_mean_is_given": "150 °C", "C left in broken ligands by its first dose": [7.9, 7.5, 4.6, 6.4, 6.5, 8.3, 11], "at_225_°C_where_the_cycles_give_no_growth": {"left_on_each_nm2": {"O*": 12, "C2*": 4.8, "CCO*": 0.53, "CO2*": 0.32}, "most_limiting_step": "C* + O* → CO*, in the dose and purge of Mo((CH3)3CN)2(N(CH3)2)2. Its barrier on the bare face is 1.65 eV. Made ten times faster both ways, it raises the growth a few cycles later from 0.097 to 0.5, the most of 36 tried that pile up no residue. Over the last 20 of 200 more cycles the mean growth is 0.5 with that haste, and 0.097 without."}}, "optB88-vdW": {"outcomes": {"50 °C": "no growth of Mo, with solid MoO2 favoured", "75 °C": "no growth of Mo, with solid C favoured", "100 to 150 °C": "no growth of Mo, with solid MoO2 favoured", "175 to 250 °C": "self-limited growth, with solid MoO2 favoured", "275 to 425 °C": "self-limited growth, with solid MoC favoured", "450 to 575 °C": "self-limited growth, with solid Mo2C favoured", "600 to 650 °C": "self-limited growth"}, "°C": [100, 150, 200, 250, 300, 350, 400], "Mo in a cycle": [0, 0.0057, 0.62, 1.3, 0.68, 0.78, 0.87], "Mo from the precursor alone, with no sink for its carbon": [0, 0.025, 0, 0.029, 0.012, 0, 0], "Mo from the precursor alone, if its residues can form solids, and its carbon graphite, with no barrier": [0, 0.023, 0.012, 0.24, 1.6, 9.3, 45], "still_changing_in_the_last_cycle": "150 °C", "where_the_layer_swings_from_cycle_to_cycle_so_that_the_last_ones'_mean_is_given": "225 to 250 °C", "C left in broken ligands by its first dose": [7.7, 7.3, 4.6, 5.6, 6.2, 8.5, 11], "at_150_°C_where_the_cycles_give_no_growth": {"left_on_each_nm2": {"O*": 24, "N*": 11, "Mo*": 0.17, "H*": 0.1}, "most_limiting_step": "None was found within a few cycles, but making 2 N* → N2* ten times faster both ways helps later. Over the last 20 of 200 more cycles the mean growth is 0.008 with that haste, and 0.0015 without. No other step was followed so long."}}, "RPBE": {"outcomes": {"50 °C": "no growth of Mo, with solid MoO2 favoured", "75 °C": "no growth of Mo, with solid Mo2C favoured", "100 °C": "no growth of Mo", "125 to 375 °C": "no growth of Mo, with solid Mo2C favoured", "400 °C": "no growth of Mo", "425 to 650 °C": "no growth of Mo, with solid Mo4O11 favoured"}, "°C": [100, 150, 200, 250, 300, 350, 400], "Mo in a cycle": [0, 0, 0, 0, 0, 0, 0], "Mo from the precursor alone, with no sink for its carbon": [0, 0, 0, 0, 0, 0, 0], "Mo from the precursor alone, if its residues can form solids, and its carbon graphite, with no barrier": [0, 0, 0, 0, 0, 0, 0], "C left in broken ligands by its first dose": [0.16, 0.043, 0.011, 0, 0, 0, 0], "at_400_°C_where_the_cycles_give_no_growth": {"left_on_each_nm2": {"O*": 10, "Mo*": 1.9}, "most_limiting_step": "Mo((CH3)3CN)2(N(CH3)2)2* → Mo((CH3)3CN)2(N(CH3)2)* + N(CH3)2*, in the dose and purge of Mo((CH3)3CN)2(N(CH3)2)2. Its barrier on the bare face is 0.02 eV. Made ten times faster both ways, it raises the growth a few cycles later from 0.00021 to 0.00041, the most of 73 tried that pile up no residue. Over the last 20 of 200 more cycles the mean growth is 0.00041 with that haste, and 0.00021 without."}}, "rev-vdW-DF2, if every adsorbate crowds every other": {"50 to 175 °C": "no growth of Mo, with solid C favoured", "200 °C": "no growth of Mo, with solid MoO2 favoured", "225 to 250 °C": "no growth of Mo, with solid MoO2 favoured; the precursor by itself deposits more if its residues can form MoN", "275 °C": "no growth of Mo, with solid MoO2 favoured; the precursor by itself deposits more if its residues can form Mo2C", "300 to 400 °C": "no growth of Mo, with solid MoO2 favoured", "425 to 650 °C": "no growth of Mo, with solid MoO2 favoured; the precursor by itself deposits more if its residues can form MoC"}}, "one_simulated_cycle": {"about": "Cycle 9 of rev-vdW-DF2's simulation at 325 °C, on each nm². Only the largest amounts are given.", "doses": [{"dose": "Mo((CH3)3CN)2(N(CH3)2)2", "gases_given_off_less_taken_up": {"H2(g)": 1.4, "CO(g)": 0.57, "CH3C(CH2)CH3(g)": 0.43, "Mo((CH3)3CN)2(N(CH3)2)2(g)": -0.22, "CO2(g)": 0.14, "N2(g)": 0.14, "CH3NCH2(g)": 0.082}, "left_after_its_purge": {"O*": 11, "C2*": 5.3, "N*": 0.66, "Mo*": 0.62}}, {"dose": "HCOOH", "gases_given_off_less_taken_up": {"HCOOH(g)": -6000000, "H2(g)": 6000000, "CO2(g)": 6000000, "CO(g)": 17000, "H2O(g)": 17000, "NH3(g)": 0.28, "N2(g)": 0.12}, "left_after_its_purge": {"O*": 12, "C2*": 5.2, "Mo*": 0.62, "C*": 0.25, "N*": 0.14}}]}, "simulated_window_up_to_400_°C": {"rev-vdW-DF2": "none", "r²SCAN+rVV10": "none", "optB88-vdW": "none", "RPBE": "none", "agreement": "No functional has one.", "rev-vdW-DF2, if every adsorbate crowds every other": "none", "self-limited growth, without the window's other conditions": {"rev-vdW-DF2": "225 to 400 °C", "r²SCAN+rVV10": "250 to 325 and 375 to 400 °C", "optB88-vdW": "175 to 400 °C", "RPBE": "none"}}}